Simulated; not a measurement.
{"formula": "YF3", "space_group": "Cmcm", "property": "band gap", "method": {"name": "HSE06, without phonons or spin–orbit coupling, but for the values that name the coupling", "program": "dft"}, "notes": ["Coordinates of k are in the reciprocal axes of the conventional cell."], "values": {"band_gap_eV": 9.86, "gap_type": "indirect", "valence_top_at": "Γ", "conduction_bottom_at": "zone-boundary point k = (0, 1, 0)", "least_direct_gap_eV": 9.97, "least_direct_gap_at": "zone-boundary point k = (0, 1, 0)", "band_gap_with_spin_orbit_eV": 9.86}, "structure": {"cell": {"a": 3.588, "b": 7.747, "c": 6.886}, "sites": [["Y", "4c", 0, 0.2511, 0.25], ["F", "4c", 0, 0.5506, 0.25], ["F", "8f", 0, 0.1565, 0.5663]], "relaxed_in": "r²SCAN", "starting_structure": "a calculated one from the Open Quantum Materials Database"}, "ground_state": {"method": "r²SCAN", "program": "dft", "energy_above_hull_meV_per_atom": 27, "band_gap_eV": 8.36, "magnetic_order": "none"}, "notes_on_the_results": {"notes": ["Spin–orbit coupling doesn't change the gap in r²SCAN on this structure, and so is taken not to change HSE06's.", "The remaining notes are on the crystal's structure and ground state.", "The crystal lies 27 meV per atom above another structure of this formula, a measured one (COD 4124705) in space group Pnma."], "on_the_method": {"known_error": "In our tests on 19 halides to which it gave over 6 eV, HSE06 was 2 eV narrower than the measured gap on average."}}, "run_times": {"this_property": ["HSE06 single point with band energies (8 atoms, 81 k-points, bands at 8 k-points): 12 s on 16 vCPUs (AMD EPYC).", "r²SCAN+SOC single point with band energies (8 atoms, 120 k-points, with a search for the band edges over many further k-points): 9 s on 16 vCPUs (AMD EPYC).", "Together these used 5.6 vCPU-minutes.", "Of these, the runs added for a study of the band edges with spin–orbit coupling (methods run: r²SCAN+SOC) used 2.4 vCPU-minutes.", "A calculation may also rest on runs that weren't added for it."]}}